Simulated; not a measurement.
{"formula": "BaCu2O2", "space_group": "I4_1/amd", "property": "point defect", "of": {"defect": "Fe on Cu's site"}, "method": {"name": "DD-RSH-CAM supercell at one k-point, with the atoms held where r²SCAN left them after a search in PBEsol, and corrected for its size", "program": "VASP 6.6.1, with our DFT code for the band gap and the permittivities, and pydefect 0.10.1 for the correction", "known_error": "Only four levels of V to Ni in semiconductors were checked, which were 0.5 eV from measured ones on average and up to 1.2."}, "notes": ["Charges from +3 to −3 were calculated, in a supercell of 50 atoms whose images lie 10.0 Å apart. There, at one mean-value k-point, away from Γ, VASP relaxed 32 defect structures with PBEsol, and then, with r²SCAN, the best at each charge that the defect held. A relaxation stops, often at its first step in the second functional, once it is predicted to gain under 4 meV more in the first or 8 meV in the second, and that gain is counted. One that runs out of steps may have up to 50 meV left. The size correction (after Kumagai and Oba) uses a static permittivity of 11.0 to 16.5 by axis.", "Where Fe has a partly filled d or f shell, its levels are less sure, since its structures and spins are r²SCAN's, and a hybrid too can misplace such a shell.", "Only the nearest neighbours are listed, so longer bonds may be left out.", "The remaining notes are on the crystal's structure and ground state.", "r²SCAN puts Cu's and Ag's filled d levels too high, so such a compound's gap is typically 0.8 to 1.5 eV too narrow, and can close."], "structure": {"origin_choice": 2, "cell": {"a": 5.729, "c": 10.033}, "sites": [["Ba", "4a", 0, 0.75, 0.125], ["Cu", "8d", 0, 0, 0.5], ["O", "8e", 0, 0.25, 0.1372]], "relaxed_in": "r²SCAN", "starting_structure": "a measured one from the Crystallography Open Database"}, "values": {"host_band_gap_eV": 3.52, "stable_charges": [2, 1, 0], "transition_levels": [{"charges": "+2/+1", "above_valence_band_eV": 0.69, "below_conduction_band_eV": 2.83}, {"charges": "+1/0", "above_valence_band_eV": 2.4, "below_conduction_band_eV": 1.12}]}, "ground_state": {"method": "r²SCAN", "program": "our DFT code", "energy_above_hull_meV_per_atom": 0, "magnetic_order": "none"}, "notes_on_the_results": {"notes": ["VASP then ran DD-RSH-CAM on five of the defect's structures and on the perfect cell, with the atoms held. Those are the states that were stable in r²SCAN or might become so, and the hybrid hasn't tested any other charge. The valence-band top is the perfect cell's highest level, moved by r²SCAN's step from its k-point to the true top, and the gap of 3.5 eV is DD-RSH-CAM's by our DFT code. DD-RSH-CAM's share of exact exchange falls from 100% at short range to 18% at long range, which is the inverse of the crystal's electronic permittivity, and is half way between at 0.4 Å. In our tests DD-RSH-CAM gives Cu₂O its measured gap, but makes those of CuCl, CuBr and CuI 0.5 to 0.8 eV too wide.", "As the Fermi level rises through the gap, the defect's charge goes from +2 to +1, then 0. (+2/+1) lies 0.69 eV above the valence-band top and 2.83 eV below the conduction-band bottom. (+1/0) lies 2.40 eV above the valence-band top and 1.12 eV below the conduction-band bottom. No negative state was found to be stable in the gap.", "Counting from the valence-band top, the study from r²SCAN's energies, in HSE06's gap of 2.6 eV, has (+2/+1) at 0.41 eV; (+1/0) at 1.50 eV. That puts (+2/+1) 2.17 eV and (+1/0) 1.09 eV below HSE06's conduction-band bottom.", "At a charge of +1, with four unpaired electrons and 80% of the atoms' spin on one Fe, it has 2 O at 1.81 Å, where Cu had 2 O at 1.83 Å. At a charge of 0, with three unpaired electrons and 86% of the atoms' spin on one Fe, it has 2 O at 1.83 Å, where Cu had 2 O at 1.83 Å. At a charge of +2, with five unpaired electrons and 62% of the atoms' spin on one Fe, it has 2 O at 1.82 Å, where Cu had 2 O at 1.83 Å, and lies 0.9 Å off the site."]}, "run_times": {"this_property": ["Our DFT code, r²SCAN DFPT permittivity and Born charges with their ground state (10 atoms, 5×5×5 k-mesh, 5×5×5 k-mesh for the density and further k-points of its own for the field's response): 15 s on 16 vCPUs (AMD EPYC).", "Our DFT code, RPA@r²SCAN dielectric matrix at one q-point with its ground state (10 atoms, 4 k-points, 687 empty bands, 150 eV screening cutoff): 11 s on 16 vCPUs (AMD EPYC).", "Our DFT code, DD-RSH-CAM single point (10 atoms, 75 k-points): 30 s on 16 vCPUs (AMD EPYC).", "Our DFT code, r²SCAN single point (10 atoms, 75 k-points): 9 s on 4 vCPUs (Intel Xeon Platinum 8259CL).", "Our DFT code, HSE06 single point (10 atoms, 75 k-points): 19 s on 16 vCPUs (AMD EPYC).", "Our DFT code, r²SCAN single point with band energies (10 atoms, 5×5×5 k-mesh, bands at 4 k-points): 8 s on 4 vCPUs (AMD EPYC).", "Our DFT code, r²SCAN DFPT Γ-point phonons, permittivity and Born charges with their ground state (10 atoms, 5×5×5 k-mesh, 5×5×5 k-mesh for the density and further k-points of its own for the field's response): 31 s on 16 vCPUs (AMD EPYC).", "pydefect, finite-size charge corrections, 37 runs: 2 to 3 s each on 4 vCPUs (AMD EPYC), summing to 86 s.", "Its runs, timed or not, include those on the perfect crystal, and the semilocal search for the defect's structures."]}}